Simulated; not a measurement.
{"material": "amorphous Al₀.₈Sn₀.₂O₁.₆ on 4H-SiC", "family": "amorphous insulators on GaN and silicon carbide", "design": {"channel": "4H-SiC", "host": "Al", "guest": "Sn", "share": 0.2, "nitrogen": 0}, "what": "one periodic stack of amorphous Al₀.₈Sn₀.₂O₁.₆ and 4H-SiC(0001), with two interfaces", "formula": "Al36Sn9C120H24O84Si120", "method": "Quenched from the melt with the learned potential PET-MAD, and partly relaxed in r²SCAN with the channel's inner planes held. The barriers use this stack's line-up, HSE06 edges for the channel, and dielectric-dependent PBE0 edges for the vibrating glass. The channel is two mirrored halves, whose backs are capped with hydrogen and face each other across a gap.", "check_against_measurements": {"summary": "Barriers for holes were compared with 18 photoemission values from three groups, mostly of simple oxides on GaN. A change of insulator within one group's values was 0.63 eV off, against 1.03 eV for predicting no change, but among the metal oxides alone it was hardly better than predicting no change. Barriers for electrons failed the same check (1.6 eV off, no better than no change), and oxynitrides, the interface's own dipole and the other properties are unchecked.", "properties": {"barrier for holes": {"bar": "missed, with an error in a change of 0.63 eV, where 0.5 was allowed and predicting no change gives 1.03", "least_change_taken_as_resolved": "0.65 eV"}}, "failed": {"barrier for electrons": "an error in a change of 1.63 eV, against a bar of 0.50 and 1.60 for predicting no change"}}, "known_limit": "Against 12 measured cases on GaN and SiC, ten of this method's conduction edges were within about 0.8 eV, as often high as low. MgO's was about 3 eV too low, and that of an oxide of Al and Ti 1.5 eV too high. So a change in the barrier for electrons between insulators was no better than predicting none.", "caveats": ["By our own rule, a cell is partly crystallised if its cations' strongest Bragg peak is over half a perfect crystal's. Glassy ones have 0.15 to 0.4 of it, and some lie between.", "The hybrid's gaps of these glasses can miss those of real films by about 2 eV either way. Silica's is 9.9 eV against a measured 8.9 (Afanas'ev and Stesmans, 2000), and MgO's barriers on GaN are 2.3 eV for holes and 0.1 for electrons, against a measured 1.2 and 2.8 (Supardan and colleagues, 2019)."], "against_photoemission": "This very pair wasn't compared. In the check's Al₂O₃ on 4H-SiC, the insulator's conduction edge over the channel's valence edge is 0.82 eV below one group's measured value, and the barrier for holes is 0.71 eV above one group's measured value. This design may miss by another amount.", "quench_ps": 13.8, "partly_crystallised": false, "strongest_bragg_peak_of_the_cations": 0.204, "barriers_ev": {"electrons": null, "holes": null}, "r2scan_gap_at_one_k_point_ev": 0.043, "largest_force_left_ev_angstrom": 0.741, "structure_from_learned_potential": {"lattice_angstrom": [[9.228, 5.328, 0.0], [-9.228, 5.328, 0.0], [0.0, 0.0, 46.477]], "sites_fractional": [["Si", 0.0055, 0.5135, 0.5935], ["Si", 0.1681, 0.8377, 0.5884], ["Si", 0.9979, 0.9982, 0.5893], ["Si", 0.166, 0.3319, 0.5905], ["Si", 0.3319, 0.667, 0.5888], ["Si", 0.3323, 0.1664, 0.5898], ["Si", 0.495, 0.5005, 0.5895], ["Si", 0.6686, 0.8369, 0.5907], ["Si", 0.4999, 0.0031, 0.5884], ["Si", 0.6664, 0.3389, 0.5919], ["Si", 0.8301, 0.6677, 0.5896], ["Si", 0.8313, 0.1669, 0.5924], ["C", 0.1677, 0.6698, 0.5753], ["C", 0.3342, 0.0037, 0.5748], ["C", 0.1641, 0.1663, 0.576], ["C", 0.3303, 0.4975, 0.5755], ["C", 0.5013, 0.8344, 0.5761], ["C", 0.5, 0.336, 0.5768], ["C", 0.6625, 0.667, 0.5763], ["C", 0.8334, 0.0025, 0.5761], ["C", 0.6689, 0.1733, 0.5769], ["C", 0.8338, 0.5023, 0.5774], ["C", 0.9963, 0.8328, 0.5754], ["C", 0.0002, 0.3382, 0.5793], ["Si", 0.1663, 0.6667, 0.5356], ["Si", 0.3335, 0.0007, 0.5352], ["Si", 0.1659, 0.1666, 0.5356], ["Si", 0.3326, 0.499, 0.5353], ["Si", 0.5004, 0.8334, 0.5357], ["Si", 0.5004, 0.3337, 0.536], ["Si", 0.6657, 0.6668, 0.5357], ["Si", 0.8332, 0.0006, 0.5359], ["Si", 0.6677, 0.1687, 0.5362], ["Si", 0.8338, 0.5001, 0.5365], ["Si", 0.9989, 0.833, 0.5354], ["Si", 0.9998, 0.3345, 0.5371], ["C", 0.1667, 0.5, 0.522], ["C", 0.3333, 0.8333, 0.522], ["C", 0.1667, 1.0, 0.522], ["C", 0.3333, 0.3333, 0.522], ["C", 0.5, 0.6667, 0.522], ["C", 0.5, 0.1667, 0.522], ["C", 0.6667, 0.5, 0.522], ["C", 0.8333, 0.8333, 0.522], ["C", 0.6667, 1.0, 0.522], ["C", 0.8333, 0.3333, 0.522], ["C", 0.0, 0.6667, 0.522], ["C", 0.0, 0.1667, 0.522], ["Si", 0.1667, 0.5, 0.4813], ["Si", 0.3333, 0.8333, 0.4813], ["Si", 0.1667, 1.0, 0.4813], ["Si", 0.3333, 0.3333, 0.4813], ["Si", 0.5, 0.6667, 0.4813], ["Si", 0.5, 0.1667, 0.4813], ["Si", 0.6667, 0.5, 0.4813], ["Si", 0.8333, 0.8333, 0.4813], ["Si", 0.6667, 1.0, 0.4813], ["Si", 0.8333, 0.3333, 0.4813], ["Si", 0.0, 0.6667, 0.4813], ["Si", 0.0, 0.1667, 0.4813], ["C", 0.1667, 0.6667, 0.4677], ["C", 0.3333, 0.0, 0.4677], ["C", 0.1667, 0.1667, 0.4677], ["C", 0.3333, 0.5, 0.4677], ["C", 0.5, 0.8333, 0.4677], ["C", 0.5, 0.3333, 0.4677], ["C", 0.6667, 0.6667, 0.4677], ["C", 0.8333, 0.0, 0.4677], ["C", 0.6667, 0.1667, 0.4677], ["C", 0.8333, 0.5, 0.4677], ["C", 0.0, 0.8333, 0.4677], ["C", 0.0, 0.3333, 0.4677], ["Si", 0.1667, 0.6667, 0.4271], ["Si", 0.3333, 0.0, 0.4271], ["Si", 0.1667, 0.1667, 0.4271], ["Si", 0.3333, 0.5, 0.4271], ["Si", 0.5, 0.8333, 0.4271], ["Si", 0.5, 0.3333, 0.4271], ["Si", 0.6667, 0.6667, 0.4271], ["Si", 0.8333, 0.0, 0.4271], ["Si", 0.6667, 0.1667, 0.4271], ["Si", 0.8333, 0.5, 0.4271], ["Si", 0.0, 0.8333, 0.4271], ["Si", 0.0, 0.3333, 0.4271], ["C", 1.0, 0.5, 0.4137], ["C", 0.1667, 0.8333, 0.4137], ["C", 0.0, 0.0, 0.4137], ["C", 0.1667, 0.3333, 0.4137], ["C", 0.3333, 0.6667, 0.4137], ["C", 0.3333, 0.1667, 0.4137], ["C", 0.5, 0.5, 0.4137], ["C", 0.6667, 0.8333, 0.4137], ["C", 0.5, 1.0, 0.4137], ["C", 0.6667, 0.3333, 0.4137], ["C", 0.8333, 0.6667, 0.4137], ["C", 0.8333, 0.1667, 0.4137], ["Si", 1.0, 0.5, 0.3729], ["Si", 0.1667, 0.8333, 0.3729], ["Si", 0.0, 0.0, 0.3729], ["Si", 0.1667, 0.3333, 0.3729], ["Si", 0.3333, 0.6667, 0.3729], ["Si", 0.3333, 0.1667, 0.3729], ["Si", 0.5, 0.5, 0.3729], ["Si", 0.6667, 0.8333, 0.3729], ["Si", 0.5, 1.0, 0.3729], ["Si", 0.6667, 0.3333, 0.3729], ["Si", 0.8333, 0.6667, 0.3729], ["Si", 0.8333, 0.1667, 0.3729], ["C", 0.1667, 0.6667, 0.3594], ["C", 0.3333, 0.0, 0.3594], ["C", 0.1667, 0.1667, 0.3594], ["C", 0.3333, 0.5, 0.3594], ["C", 0.5, 0.8333, 0.3594], ["C", 0.5, 0.3333, 0.3594], ["C", 0.6667, 0.6667, 0.3594], ["C", 0.8333, 0.0, 0.3594], ["C", 0.6667, 0.1667, 0.3594], ["C", 0.8333, 0.5, 0.3594], ["C", 0.0, 0.8333, 0.3594], ["C", 0.0, 0.3333, 0.3594], ["H", 0.1667, 0.6667, 0.3363], ["H", 0.3333, 0.0, 0.3363], ["H", 0.1667, 0.1667, 0.3363], ["H", 0.3333, 0.5, 0.3363], ["H", 0.5, 0.8333, 0.3363], ["H", 0.5, 0.3333, 0.3363], ["H", 0.6667, 0.6667, 0.3363], ["H", 0.8333, 0.0, 0.3363], ["H", 0.6667, 0.1667, 0.3363], ["H", 0.8333, 0.5, 0.3363], ["H", 0.0, 0.8333, 0.3363], ["H", 0.0, 0.3333, 0.3363], ["Si", 0.9911, 0.5011, 0.9976], ["Si", 0.1682, 0.8376, 0.0006], ["Si", 0.0025, 0.0055, 0.9996], ["Si", 0.1636, 0.341, 0.9994], ["Si", 0.3342, 0.6693, 0.9998], ["Si", 0.3385, 0.1705, 0.0014], ["Si", 0.4935, 0.4957, 0.998], ["Si", 0.6628, 0.8375, 0.9978], ["Si", 0.5012, 0.003, 0.0011], ["Si", 0.6683, 0.3384, 0.0005], ["Si", 0.8313, 0.6674, 0.0], ["Si", 0.8345, 0.1707, 0.001], ["C", 0.1646, 0.6678, 0.0121], ["C", 0.3334, 0.0015, 0.0146], ["C", 0.1686, 0.1727, 0.0126], ["C", 0.3332, 0.5027, 0.0135], ["C", 0.4989, 0.8357, 0.0141], ["C", 0.501, 0.3373, 0.0143], ["C", 0.662, 0.6672, 0.0113], ["C", 0.8332, 0.0006, 0.0131], ["C", 0.6661, 0.1695, 0.0141], ["C", 0.8315, 0.5038, 0.0147], ["C", 0.0001, 0.8361, 0.0136], ["C", 0.9989, 0.3389, 0.014], ["Si", 0.1658, 0.6663, 0.0534], ["Si", 0.3333, 0.9999, 0.0546], ["Si", 0.1667, 0.168, 0.0537], ["Si", 0.3336, 0.5004, 0.0538], ["Si", 0.5, 0.8335, 0.0541], ["Si", 0.5005, 0.3348, 0.0543], ["Si", 0.6653, 0.6664, 0.053], ["Si", 0.8331, 0.9995, 0.0536], ["Si", 0.6666, 0.1673, 0.0542], ["Si", 0.8333, 0.5006, 0.0542], ["Si", 0.9998, 0.8335, 0.054], ["Si", 0.0, 0.3349, 0.0539], ["C", 0.1667, 0.5, 0.0676], ["C", 0.3333, 0.8333, 0.0676], ["C", 0.1667, 1.0, 0.0676], ["C", 0.3333, 0.3333, 0.0676], ["C", 0.5, 0.6667, 0.0676], ["C", 0.5, 0.1667, 0.0676], ["C", 0.6667, 0.5, 0.0676], ["C", 0.8333, 0.8333, 0.0676], ["C", 0.6667, 1.0, 0.0676], ["C", 0.8333, 0.3333, 0.0676], ["C", 0.0, 0.6667, 0.0676], ["C", 0.0, 0.1667, 0.0676], ["Si", 0.1667, 0.5, 0.1083], ["Si", 0.3333, 0.8333, 0.1083], ["Si", 0.1667, 1.0, 0.1083], ["Si", 0.3333, 0.3333, 0.1083], ["Si", 0.5, 0.6667, 0.1083], ["Si", 0.5, 0.1667, 0.1083], ["Si", 0.6667, 0.5, 0.1083], ["Si", 0.8333, 0.8333, 0.1083], ["Si", 0.6667, 1.0, 0.1083], ["Si", 0.8333, 0.3333, 0.1083], ["Si", 0.0, 0.6667, 0.1083], ["Si", 0.0, 0.1667, 0.1083], ["C", 0.1667, 0.6667, 0.1219], ["C", 0.3333, 0.0, 0.1219], ["C", 0.1667, 0.1667, 0.1219], ["C", 0.3333, 0.5, 0.1219], ["C", 0.5, 0.8333, 0.1219], ["C", 0.5, 0.3333, 0.1219], ["C", 0.6667, 0.6667, 0.1219], ["C", 0.8333, 0.0, 0.1219], ["C", 0.6667, 0.1667, 0.1219], ["C", 0.8333, 0.5, 0.1219], ["C", 0.0, 0.8333, 0.1219], ["C", 0.0, 0.3333, 0.1219], ["Si", 0.1667, 0.6667, 0.1625], ["Si", 0.3333, 0.0, 0.1625], ["Si", 0.1667, 0.1667, 0.1625], ["Si", 0.3333, 0.5, 0.1625], ["Si", 0.5, 0.8333, 0.1625], ["Si", 0.5, 0.3333, 0.1625], ["Si", 0.6667, 0.6667, 0.1625], ["Si", 0.8333, 0.0, 0.1625], ["Si", 0.6667, 0.1667, 0.1625], ["Si", 0.8333, 0.5, 0.1625], ["Si", 0.0, 0.8333, 0.1625], ["Si", 0.0, 0.3333, 0.1625], ["C", 1.0, 0.5, 0.176], ["C", 0.1667, 0.8333, 0.176], ["C", 0.0, 0.0, 0.176], ["C", 0.1667, 0.3333, 0.176], ["C", 0.3333, 0.6667, 0.176], ["C", 0.3333, 0.1667, 0.176], ["C", 0.5, 0.5, 0.176], ["C", 0.6667, 0.8333, 0.176], ["C", 0.5, 1.0, 0.176], ["C", 0.6667, 0.3333, 0.176], ["C", 0.8333, 0.6667, 0.176], ["C", 0.8333, 0.1667, 0.176], ["Si", 1.0, 0.5, 0.2167], ["Si", 0.1667, 0.8333, 0.2167], ["Si", 0.0, 0.0, 0.2167], ["Si", 0.1667, 0.3333, 0.2167], ["Si", 0.3333, 0.6667, 0.2167], ["Si", 0.3333, 0.1667, 0.2167], ["Si", 0.5, 0.5, 0.2167], ["Si", 0.6667, 0.8333, 0.2167], ["Si", 0.5, 1.0, 0.2167], ["Si", 0.6667, 0.3333, 0.2167], ["Si", 0.8333, 0.6667, 0.2167], ["Si", 0.8333, 0.1667, 0.2167], ["C", 0.1667, 0.6667, 0.2303], ["C", 0.3333, 0.0, 0.2303], ["C", 0.1667, 0.1667, 0.2303], ["C", 0.3333, 0.5, 0.2303], ["C", 0.5, 0.8333, 0.2303], ["C", 0.5, 0.3333, 0.2303], ["C", 0.6667, 0.6667, 0.2303], ["C", 0.8333, 0.0, 0.2303], ["C", 0.6667, 0.1667, 0.2303], ["C", 0.8333, 0.5, 0.2303], ["C", 0.0, 0.8333, 0.2303], ["C", 0.0, 0.3333, 0.2303], ["H", 0.1667, 0.6667, 0.2533], ["H", 0.3333, 0.0, 0.2533], ["H", 0.1667, 0.1667, 0.2533], ["H", 0.3333, 0.5, 0.2533], ["H", 0.5, 0.8333, 0.2533], ["H", 0.5, 0.3333, 0.2533], ["H", 0.6667, 0.6667, 0.2533], ["H", 0.8333, 0.0, 0.2533], ["H", 0.6667, 0.1667, 0.2533], ["H", 0.8333, 0.5, 0.2533], ["H", 0.0, 0.8333, 0.2533], ["H", 0.0, 0.3333, 0.2533], ["O", 0.5946, 0.3623, 0.9168], ["O", 0.5307, 0.4338, 0.6913], ["O", 0.3812, 0.8854, 0.9216], ["O", 0.1722, 0.1418, 0.6776], ["O", 0.2933, 0.8019, 0.6632], ["Al", 0.4107, 0.8155, 0.7913], ["Sn", 0.3038, 0.5065, 0.9376], ["O", 0.3215, 0.1677, 0.6241], ["O", 0.6078, 0.0343, 0.74], ["Al", 0.0833, 0.2529, 0.7467], ["O", 0.8462, 0.9614, 0.671], ["O", 0.0143, 0.997, 0.9645], ["O", 0.2306, 0.9503, 0.7199], ["Al", 0.8309, 0.7304, 0.8199], ["O", 0.1623, 0.3994, 0.8247], ["O", 0.1528, 0.4294, 0.7584], ["Al", 0.4349, 0.3021, 0.9373], ["O", 0.8658, 0.3467, 0.9165], ["O", 0.5959, 0.9762, 0.6739], ["O", 0.9408, 0.1345, 0.7258], ["O", 0.9263, 0.7646, 0.8568], ["O", 0.5037, 0.7466, 0.7692], ["Sn", 0.1239, 0.1065, 0.913], ["Al", 0.318, 0.7333, 0.9004], ["O", 0.9629, 0.5023, 0.9639], ["Al", 0.9569, 0.9516, 0.8558], ["O", 0.959, 0.9324, 0.8178], ["Al", 0.9896, 0.5027, 0.8964], ["O", 0.3651, 0.1655, 0.967], ["O", 0.714, 0.6745, 0.6728], ["O", 0.8948, 0.6049, 0.81], ["O", 0.49, 0.9963, 0.9658], ["O", 0.1847, 0.3261, 0.6269], ["Al", 0.432, 0.3413, 0.7243], ["O", 0.9612, 0.1459, 0.9097], ["O", 0.4591, 0.6954, 0.9121], ["O", 0.0244, 0.1713, 0.7854], ["O", 0.1572, 0.0087, 0.7718], ["O", 0.6451, 0.8468, 0.9636], ["Al", 0.2231, 0.5912, 0.8438], ["O", 0.3513, 0.8995, 0.7685], ["O", 0.1674, 0.8464, 0.6221], ["O", 0.135, 0.0755, 0.8706], ["O", 0.4039, 0.4851, 0.7973], ["O", 0.9021, 0.5973, 0.9114], ["Al", 0.5501, 0.8451, 0.7357], ["O", 0.171, 0.5624, 0.9109], ["Al", 0.4564, 0.934, 0.851], ["Al", 0.2423, 0.4954, 0.7894], ["Al", 0.3472, 0.3991, 0.8326], ["O", 0.8114, 0.669, 0.6245], ["O", 0.5913, 0.9097, 0.8706], ["Al", 0.6484, 0.6223, 0.7099], ["O", 0.3918, 0.7987, 0.7164], ["O", 0.6604, 0.354, 0.6275], ["Al", 0.2762, 0.6767, 0.6899], ["O", 0.8443, 0.3211, 0.8165], ["Al", 0.8762, 0.4749, 0.8362], ["O", 0.344, 0.6721, 0.9647], ["Al", 0.5446, 0.8915, 0.9389], ["Al", 0.1672, 0.1462, 0.6418], ["Al", 0.852, 0.9672, 0.7091], ["Al", 0.1083, 0.7145, 0.6496], ["Sn", 0.6292, 0.4872, 0.6518], ["O", 0.4347, 0.1024, 0.6772], ["O", 0.0463, 0.7136, 0.7509], ["Al", 0.158, 0.0735, 0.7112], ["O", 0.8017, 0.6123, 0.723], ["Al", 0.7734, 0.0188, 0.8856], ["O", 0.3039, 0.7604, 0.8638], ["Al", 0.317, 0.5031, 0.6433], ["Al", 0.4455, 0.9714, 0.6564], ["Al", 0.8006, 0.4495, 0.9387], ["Sn", 0.5965, 0.1905, 0.7736], ["Al", 0.3406, 0.9956, 0.9445], ["O", 0.7395, 0.6739, 0.782], ["O", 0.8231, 0.1497, 0.6268], ["O", 0.4366, 0.3421, 0.8597], ["O", 0.8386, 0.1757, 0.9672], ["Sn", 0.9557, 0.2295, 0.8199], ["O", 0.1718, 0.8594, 0.9643], ["O", 0.3098, 0.1034, 0.9189], ["O", 0.4786, 0.4985, 0.6263], ["O", 0.2943, 0.3297, 0.919], ["Sn", 0.8453, 0.5761, 0.7654], ["O", 0.5243, 0.5199, 0.741], ["Al", 0.3142, 0.1494, 0.854], ["O", 0.5156, 0.927, 0.8176], ["O", 0.4055, 0.0597, 0.8571], ["Sn", 0.0053, 0.7404, 0.7076], ["O", 0.6711, 0.3497, 0.9662], ["O", 0.9836, 0.9165, 0.7172], ["O", 0.6592, 0.6041, 0.8899], ["O", 0.0858, 0.6235, 0.6904], ["O", 0.1577, 0.3558, 0.9648], ["O", 0.3699, 0.5555, 0.855], ["O", 0.2628, 0.653, 0.8067], ["O", 0.2392, 0.2415, 0.7318], ["Sn", 0.4549, 0.0324, 0.7141], ["O", 0.4639, 0.4641, 0.9627], ["Al", 0.8523, 0.1897, 0.9313], ["O", 0.8464, 0.6788, 0.9648], ["Al", 0.7281, 0.9982, 0.6498], ["O", 0.6804, 0.8077, 0.7205], ["O", 0.6919, 0.0361, 0.9183], ["O", 0.3133, 0.5433, 0.6785], ["O", 0.0051, 0.8756, 0.9151], ["O", 0.8924, 0.0956, 0.8529], ["Al", 0.9974, 0.832, 0.9508], ["Al", 0.1961, 0.8888, 0.7573], ["Al", 0.6043, 0.4192, 0.8805], ["O", 0.0053, 0.9969, 0.625], ["O", 0.6589, 0.6988, 0.8315], ["O", 0.4841, 0.2148, 0.7361], ["O", 0.7489, 0.4315, 0.8622], ["O", 0.02, 0.5496, 0.6275], ["O", 0.9985, 0.7859, 0.6659], ["O", 0.7755, 0.3751, 0.7599], ["Al", 0.8621, 0.8233, 0.6504], ["O", 0.3261, 0.6427, 0.6227], ["O", 0.8089, 0.8751, 0.8836], ["Sn", 0.5763, 0.7099, 0.8683], ["O", 0.0369, 0.5188, 0.8586], ["Al", 0.5534, 0.6107, 0.7752], ["Al", 0.8584, 0.724, 0.8922], ["Al", 0.1071, 0.0725, 0.7989], ["O", 0.6901, 0.8467, 0.6257], ["O", 0.5083, 0.008, 0.6222], ["O", 0.2498, 0.1995, 0.8223]]}, "structure_after_r2scan": {"lattice_angstrom": [[9.228, 5.328, 0.0], [-9.228, 5.328, 0.0], [0.0, 0.0, 46.477]], "sites_fractional": [["Si", 0.0027, 0.5088, 0.5924], ["Si", 0.1708, 0.8358, 0.5886], ["Si", 0.9946, 0.9939, 0.5891], ["Si", 0.1647, 0.3298, 0.5893], ["Si", 0.3306, 0.6637, 0.5887], ["Si", 0.3299, 0.1621, 0.5893], ["Si", 0.4964, 0.4983, 0.5888], ["Si", 0.6643, 0.8349, 0.591], ["Si", 0.4989, 0.0017, 0.5885], ["Si", 0.6653, 0.3349, 0.5912], ["Si", 0.8293, 0.6662, 0.5894], ["Si", 0.8294, 0.1627, 0.5926], ["C", 0.1665, 0.6674, 0.5755], ["C", 0.3328, 0.0009, 0.5745], ["C", 0.1622, 0.163, 0.5759], ["C", 0.3306, 0.4958, 0.5754], ["C", 0.4982, 0.8324, 0.5762], ["C", 0.4976, 0.3318, 0.5767], ["C", 0.6624, 0.6662, 0.5764], ["C", 0.8312, 0.9988, 0.5763], ["C", 0.6678, 0.1694, 0.5769], ["C", 0.8321, 0.5001, 0.5771], ["C", 0.9987, 0.8303, 0.5762], ["C", 0.998, 0.3347, 0.5791], ["Si", 0.1666, 0.6668, 0.5355], ["Si", 0.3335, 0.0003, 0.5349], ["Si", 0.1656, 0.166, 0.5355], ["Si", 0.3329, 0.4991, 0.5352], ["Si", 0.5, 0.8332, 0.5358], ["Si", 0.4999, 0.333, 0.5358], ["Si", 0.6657, 0.6668, 0.5357], ["Si", 0.8328, 0.0001, 0.5359], ["Si", 0.6677, 0.168, 0.5362], ["Si", 0.8335, 0.4999, 0.5362], ["Si", 0.9997, 0.8326, 0.5356], ["Si", 0.9992, 0.3337, 0.5369], ["C", 0.1667, 0.5, 0.522], ["C", 0.3333, 0.8333, 0.522], ["C", 0.1667, 1.0, 0.522], ["C", 0.3333, 0.3333, 0.522], ["C", 0.5, 0.6667, 0.522], ["C", 0.5, 0.1667, 0.522], ["C", 0.6667, 0.5, 0.522], ["C", 0.8333, 0.8333, 0.522], ["C", 0.6667, 1.0, 0.522], ["C", 0.8333, 0.3333, 0.522], ["C", 0.0, 0.6667, 0.522], ["C", 0.0, 0.1667, 0.522], ["Si", 0.1667, 0.5, 0.4813], ["Si", 0.3333, 0.8333, 0.4813], ["Si", 0.1667, 1.0, 0.4813], ["Si", 0.3333, 0.3333, 0.4813], ["Si", 0.5, 0.6667, 0.4813], ["Si", 0.5, 0.1667, 0.4813], ["Si", 0.6667, 0.5, 0.4813], ["Si", 0.8333, 0.8333, 0.4813], ["Si", 0.6667, 1.0, 0.4813], ["Si", 0.8333, 0.3333, 0.4813], ["Si", 0.0, 0.6667, 0.4813], ["Si", 0.0, 0.1667, 0.4813], ["C", 0.1667, 0.6667, 0.4677], ["C", 0.3333, 0.0, 0.4677], ["C", 0.1667, 0.1667, 0.4677], ["C", 0.3333, 0.5, 0.4677], ["C", 0.5, 0.8333, 0.4677], ["C", 0.5, 0.3333, 0.4677], ["C", 0.6667, 0.6667, 0.4677], ["C", 0.8333, 0.0, 0.4677], ["C", 0.6667, 0.1667, 0.4677], ["C", 0.8333, 0.5, 0.4677], ["C", 0.0, 0.8333, 0.4677], ["C", 0.0, 0.3333, 0.4677], ["Si", 0.1667, 0.6667, 0.4271], ["Si", 0.3333, 0.0, 0.4271], ["Si", 0.1667, 0.1667, 0.4271], ["Si", 0.3333, 0.5, 0.4271], ["Si", 0.5, 0.8333, 0.4271], ["Si", 0.5, 0.3333, 0.4271], ["Si", 0.6667, 0.6667, 0.4271], ["Si", 0.8333, 0.0, 0.4271], ["Si", 0.6667, 0.1667, 0.4271], ["Si", 0.8333, 0.5, 0.4271], ["Si", 0.0, 0.8333, 0.4271], ["Si", 0.0, 0.3333, 0.4271], ["C", 1.0, 0.5, 0.4137], ["C", 0.1667, 0.8333, 0.4137], ["C", 0.0, 0.0, 0.4137], ["C", 0.1667, 0.3333, 0.4137], ["C", 0.3333, 0.6667, 0.4137], ["C", 0.3333, 0.1667, 0.4137], ["C", 0.5, 0.5, 0.4137], ["C", 0.6667, 0.8333, 0.4137], ["C", 0.5, 1.0, 0.4137], ["C", 0.6667, 0.3333, 0.4137], ["C", 0.8333, 0.6667, 0.4137], ["C", 0.8333, 0.1667, 0.4137], ["Si", 1.0, 0.5, 0.3729], ["Si", 0.1667, 0.8333, 0.3729], ["Si", 0.0, 0.0, 0.3729], ["Si", 0.1667, 0.3333, 0.3729], ["Si", 0.3333, 0.6667, 0.3729], ["Si", 0.3333, 0.1667, 0.3729], ["Si", 0.5, 0.5, 0.3729], ["Si", 0.6667, 0.8333, 0.3729], ["Si", 0.5, 1.0, 0.3729], ["Si", 0.6667, 0.3333, 0.3729], ["Si", 0.8333, 0.6667, 0.3729], ["Si", 0.8333, 0.1667, 0.3729], ["C", 0.1667, 0.6667, 0.3594], ["C", 0.3333, 0.0, 0.3594], ["C", 0.1667, 0.1667, 0.3594], ["C", 0.3333, 0.5, 0.3594], ["C", 0.5, 0.8333, 0.3594], ["C", 0.5, 0.3333, 0.3594], ["C", 0.6667, 0.6667, 0.3594], ["C", 0.8333, 0.0, 0.3594], ["C", 0.6667, 0.1667, 0.3594], ["C", 0.8333, 0.5, 0.3594], ["C", 0.0, 0.8333, 0.3594], ["C", 0.0, 0.3333, 0.3594], ["H", 0.1667, 0.6667, 0.3363], ["H", 0.3333, 0.0, 0.3363], ["H", 0.1667, 0.1667, 0.3363], ["H", 0.3333, 0.5, 0.3363], ["H", 0.5, 0.8333, 0.3363], ["H", 0.5, 0.3333, 0.3363], ["H", 0.6667, 0.6667, 0.3363], ["H", 0.8333, 0.0, 0.3363], ["H", 0.6667, 0.1667, 0.3363], ["H", 0.8333, 0.5, 0.3363], ["H", 0.0, 0.8333, 0.3363], ["H", 0.0, 0.3333, 0.3363], ["Si", 0.9917, 0.4967, 0.9978], ["Si", 0.1709, 0.834, 0.0009], ["Si", 0.0049, 0.0033, 0.9993], ["Si", 0.1654, 0.3367, 0.999], ["Si", 0.3355, 0.6644, 0.999], ["Si", 0.3392, 0.1667, 0.0005], ["Si", 0.4978, 0.4961, 0.9992], ["Si", 0.6654, 0.835, 0.9982], ["Si", 0.5032, 0.001, 0.0013], ["Si", 0.6681, 0.337, 0.0007], ["Si", 0.8331, 0.6657, 0.0], ["Si", 0.8355, 0.1677, 0.0006], ["C", 0.1656, 0.6636, 0.0117], ["C", 0.3351, 0.9992, 0.0142], ["C", 0.1702, 0.1695, 0.0123], ["C", 0.3338, 0.499, 0.0134], ["C", 0.4995, 0.8327, 0.0136], ["C", 0.5006, 0.3338, 0.0142], ["C", 0.6648, 0.6661, 0.0118], ["C", 0.8352, 0.9987, 0.0128], ["C", 0.6679, 0.1684, 0.0136], ["C", 0.8321, 0.5012, 0.0145], ["C", 0.0022, 0.834, 0.0133], ["C", 0.9998, 0.3349, 0.0135], ["Si", 0.1663, 0.6657, 0.0533], ["Si", 0.3337, 0.9998, 0.0545], ["Si", 0.1674, 0.1677, 0.0535], ["Si", 0.3336, 0.4999, 0.0538], ["Si", 0.5, 0.8331, 0.054], ["Si", 0.5003, 0.334, 0.0543], ["Si", 0.6661, 0.6666, 0.0533], ["Si", 0.8339, 0.9996, 0.0536], ["Si", 0.6672, 0.1673, 0.0541], ["Si", 0.8335, 0.5004, 0.0543], ["Si", 0.0004, 0.8335, 0.054], ["Si", 0.0004, 0.3343, 0.0538], ["C", 0.1667, 0.5, 0.0676], ["C", 0.3333, 0.8333, 0.0676], ["C", 0.1667, 1.0, 0.0676], ["C", 0.3333, 0.3333, 0.0676], ["C", 0.5, 0.6667, 0.0676], ["C", 0.5, 0.1667, 0.0676], ["C", 0.6667, 0.5, 0.0676], ["C", 0.8333, 0.8333, 0.0676], ["C", 0.6667, 1.0, 0.0676], ["C", 0.8333, 0.3333, 0.0676], ["C", 0.0, 0.6667, 0.0676], ["C", 0.0, 0.1667, 0.0676], ["Si", 0.1667, 0.5, 0.1083], ["Si", 0.3333, 0.8333, 0.1083], ["Si", 0.1667, 1.0, 0.1083], ["Si", 0.3333, 0.3333, 0.1083], ["Si", 0.5, 0.6667, 0.1083], ["Si", 0.5, 0.1667, 0.1083], ["Si", 0.6667, 0.5, 0.1083], ["Si", 0.8333, 0.8333, 0.1083], ["Si", 0.6667, 1.0, 0.1083], ["Si", 0.8333, 0.3333, 0.1083], ["Si", 0.0, 0.6667, 0.1083], ["Si", 0.0, 0.1667, 0.1083], ["C", 0.1667, 0.6667, 0.1219], ["C", 0.3333, 0.0, 0.1219], ["C", 0.1667, 0.1667, 0.1219], ["C", 0.3333, 0.5, 0.1219], ["C", 0.5, 0.8333, 0.1219], ["C", 0.5, 0.3333, 0.1219], ["C", 0.6667, 0.6667, 0.1219], ["C", 0.8333, 0.0, 0.1219], ["C", 0.6667, 0.1667, 0.1219], ["C", 0.8333, 0.5, 0.1219], ["C", 0.0, 0.8333, 0.1219], ["C", 0.0, 0.3333, 0.1219], ["Si", 0.1667, 0.6667, 0.1625], ["Si", 0.3333, 0.0, 0.1625], ["Si", 0.1667, 0.1667, 0.1625], ["Si", 0.3333, 0.5, 0.1625], ["Si", 0.5, 0.8333, 0.1625], ["Si", 0.5, 0.3333, 0.1625], ["Si", 0.6667, 0.6667, 0.1625], ["Si", 0.8333, 0.0, 0.1625], ["Si", 0.6667, 0.1667, 0.1625], ["Si", 0.8333, 0.5, 0.1625], ["Si", 0.0, 0.8333, 0.1625], ["Si", 0.0, 0.3333, 0.1625], ["C", 1.0, 0.5, 0.176], ["C", 0.1667, 0.8333, 0.176], ["C", 0.0, 0.0, 0.176], ["C", 0.1667, 0.3333, 0.176], ["C", 0.3333, 0.6667, 0.176], ["C", 0.3333, 0.1667, 0.176], ["C", 0.5, 0.5, 0.176], ["C", 0.6667, 0.8333, 0.176], ["C", 0.5, 1.0, 0.176], ["C", 0.6667, 0.3333, 0.176], ["C", 0.8333, 0.6667, 0.176], ["C", 0.8333, 0.1667, 0.176], ["Si", 1.0, 0.5, 0.2167], ["Si", 0.1667, 0.8333, 0.2167], ["Si", 0.0, 0.0, 0.2167], ["Si", 0.1667, 0.3333, 0.2167], ["Si", 0.3333, 0.6667, 0.2167], ["Si", 0.3333, 0.1667, 0.2167], ["Si", 0.5, 0.5, 0.2167], ["Si", 0.6667, 0.8333, 0.2167], ["Si", 0.5, 1.0, 0.2167], ["Si", 0.6667, 0.3333, 0.2167], ["Si", 0.8333, 0.6667, 0.2167], ["Si", 0.8333, 0.1667, 0.2167], ["C", 0.1667, 0.6667, 0.2303], ["C", 0.3333, 0.0, 0.2303], ["C", 0.1667, 0.1667, 0.2303], ["C", 0.3333, 0.5, 0.2303], ["C", 0.5, 0.8333, 0.2303], ["C", 0.5, 0.3333, 0.2303], ["C", 0.6667, 0.6667, 0.2303], ["C", 0.8333, 0.0, 0.2303], ["C", 0.6667, 0.1667, 0.2303], ["C", 0.8333, 0.5, 0.2303], ["C", 0.0, 0.8333, 0.2303], ["C", 0.0, 0.3333, 0.2303], ["H", 0.1667, 0.6667, 0.2533], ["H", 0.3333, 0.0, 0.2533], ["H", 0.1667, 0.1667, 0.2533], ["H", 0.3333, 0.5, 0.2533], ["H", 0.5, 0.8333, 0.2533], ["H", 0.5, 0.3333, 0.2533], ["H", 0.6667, 0.6667, 0.2533], ["H", 0.8333, 0.0, 0.2533], ["H", 0.6667, 0.1667, 0.2533], ["H", 0.8333, 0.5, 0.2533], ["H", 0.0, 0.8333, 0.2533], ["H", 0.0, 0.3333, 0.2533], ["O", 0.6152, 0.345, 0.9166], ["O", 0.5515, 0.4154, 0.6912], ["O", 0.4008, 0.8689, 0.9217], ["O", 0.1473, 0.1298, 0.6758], ["O", 0.2934, 0.7931, 0.6645], ["Al", 0.4335, 0.7912, 0.7917], ["Sn", 0.3174, 0.492, 0.938], ["O", 0.3099, 0.1453, 0.6241], ["O", 0.6291, 0.0062, 0.7355], ["Al", 0.1117, 0.2216, 0.7453], ["O", 0.8348, 0.9459, 0.6718], ["O", 0.0203, 0.9942, 0.9639], ["O", 0.2442, 0.907, 0.7199], ["Al", 0.8462, 0.7057, 0.8215], ["O", 0.1775, 0.3758, 0.8238], ["O", 0.183, 0.3991, 0.7572], ["Al", 0.4805, 0.3166, 0.9427], ["O", 0.8823, 0.3324, 0.9161], ["O", 0.5935, 0.0043, 0.673], ["O", 0.951, 0.1143, 0.7283], ["O", 0.9407, 0.7439, 0.8576], ["O", 0.5216, 0.7195, 0.7692], ["Sn", 0.1437, 0.095, 0.9146], ["Al", 0.338, 0.7166, 0.9], ["O", 0.9571, 0.4866, 0.964], ["Al", 0.9713, 0.9309, 0.8566], ["O", 0.9765, 0.9083, 0.8184], ["Al", 0.0067, 0.4886, 0.8966], ["O", 0.3678, 0.16, 0.9657], ["O", 0.7243, 0.6638, 0.6741], ["O", 0.9092, 0.5768, 0.8107], ["O", 0.4978, 0.9968, 0.9655], ["O", 0.1856, 0.3215, 0.6256], ["Al", 0.4555, 0.316, 0.7232], ["O", 0.9802, 0.1326, 0.9096], ["O", 0.467, 0.6613, 0.9094], ["O", 0.0502, 0.1426, 0.785], ["O", 0.199, 0.9866, 0.7755], ["O", 0.6515, 0.842, 0.9637], ["Al", 0.2381, 0.567, 0.8436], ["O", 0.3875, 0.8818, 0.7669], ["O", 0.1872, 0.8458, 0.6236], ["O", 0.1467, 0.0583, 0.8716], ["O", 0.4224, 0.4585, 0.7977], ["O", 0.9128, 0.5773, 0.9104], ["Al", 0.5648, 0.814, 0.7355], ["O", 0.1855, 0.549, 0.9106], ["Al", 0.4736, 0.9147, 0.8505], ["Al", 0.2617, 0.4684, 0.7891], ["Al", 0.3632, 0.3744, 0.8333], ["O", 0.8133, 0.6699, 0.6246], ["O", 0.6052, 0.8885, 0.87], ["Al", 0.6683, 0.6018, 0.7111], ["O", 0.4125, 0.77, 0.7139], ["O", 0.6596, 0.3472, 0.6266], ["Al", 0.2828, 0.6559, 0.6884], ["O", 0.8636, 0.2922, 0.8145], ["Al", 0.8884, 0.4404, 0.8358], ["O", 0.3471, 0.6584, 0.9641], ["Al", 0.5671, 0.9062, 0.9405], ["Al", 0.1583, 0.145, 0.6404], ["Al", 0.8755, 0.9551, 0.7095], ["Al", 0.1053, 0.6911, 0.6503], ["Sn", 0.6389, 0.4852, 0.6509], ["O", 0.3585, 0.0628, 0.678], ["O", 0.0652, 0.6906, 0.7529], ["Al", 0.2003, 0.0526, 0.7022], ["O", 0.8229, 0.5924, 0.7243], ["Al", 0.7875, 0.0, 0.8852], ["O", 0.3217, 0.7391, 0.8628], ["Al", 0.3225, 0.4958, 0.6413], ["Al", 0.3539, 0.9629, 0.6465], ["Al", 0.8068, 0.4295, 0.9378], ["Sn", 0.611, 0.1412, 0.7634], ["Al", 0.3439, 0.976, 0.9437], ["O", 0.7566, 0.6492, 0.7829], ["O", 0.8181, 0.1419, 0.6269], ["O", 0.4514, 0.3204, 0.861], ["O", 0.832, 0.1658, 0.9664], ["Sn", 0.9761, 0.2011, 0.8187], ["O", 0.1766, 0.8516, 0.9643], ["O", 0.3099, 0.0637, 0.916], ["O", 0.4825, 0.4935, 0.6259], ["O", 0.3195, 0.3137, 0.9216], ["Sn", 0.8628, 0.5531, 0.7669], ["O", 0.5445, 0.4911, 0.7416], ["Al", 0.3272, 0.1271, 0.8566], ["O", 0.5375, 0.9173, 0.8163], ["O", 0.4188, 0.0368, 0.8563], ["Sn", 0.0249, 0.7249, 0.709], ["O", 0.6619, 0.3515, 0.9658], ["O", 0.0149, 0.9092, 0.7139], ["O", 0.6759, 0.5815, 0.8896], ["O", 0.0912, 0.5993, 0.6899], ["O", 0.1597, 0.3461, 0.964], ["O", 0.3841, 0.5316, 0.854], ["O", 0.2833, 0.6298, 0.8059], ["O", 0.2639, 0.2066, 0.7282], ["Sn", 0.4617, 0.9871, 0.7041], ["O", 0.4797, 0.4693, 0.9634], ["Al", 0.8741, 0.1792, 0.9313], ["O", 0.8489, 0.6759, 0.965], ["Al", 0.7197, 0.9928, 0.6506], ["O", 0.7035, 0.7869, 0.7218], ["O", 0.7113, 0.0283, 0.9172], ["O", 0.3212, 0.5263, 0.6768], ["O", 0.0112, 0.859, 0.9157], ["O", 0.9067, 0.0728, 0.8525], ["Al", 0.0015, 0.8265, 0.9518], ["Al", 0.2235, 0.8653, 0.7577], ["Al", 0.6215, 0.3977, 0.8803], ["O", 0.0005, 0.9878, 0.6249], ["O", 0.6731, 0.6765, 0.8321], ["O", 0.5055, 0.1762, 0.7304], ["O", 0.755, 0.3972, 0.8602], ["O", 0.0149, 0.5418, 0.6267], ["O", 0.0055, 0.7693, 0.6664], ["O", 0.7724, 0.3455, 0.7603], ["Al", 0.8712, 0.8172, 0.6522], ["O", 0.3188, 0.6345, 0.6227], ["O", 0.8192, 0.8541, 0.8837], ["Sn", 0.5878, 0.6849, 0.8694], ["O", 0.0507, 0.4941, 0.8582], ["Al", 0.571, 0.5827, 0.776], ["Al", 0.8727, 0.7074, 0.8933], ["Al", 0.131, 0.0457, 0.8003], ["O", 0.672, 0.8431, 0.6259], ["O", 0.492, 0.0088, 0.6225], ["O", 0.2663, 0.1767, 0.8239]]}, "definitions": "The barrier for holes is the channel's valence edge less the insulator's, and that for electrons is the insulator's conduction edge less the channel's. By our own rule, the glass's valence edge passes over one filled level for every 20 anions, which in oxides usually puts it 0.2 to 0.7 eV under the highest, and with nitrogen can put it further. Its conduction edge passes over up to as many empty levels that are spread over fewer than ten atoms.", "notes_on_the_results": {"why_null": "Most of this design's stacks have no gap, so charge can cross their interfaces and pin the line-up. The mean barriers are left null, as are those of each stack with no gap."}, "run_times": ["r²SCAN and HSE06 on the channel's crystal (8 atoms): 8 s on 16 vCPUs (Intel Xeon).", "melt, quench and vibrations of the glass with PET-MAD, 6 runs (117 atoms): 1,785 to 2,084 s each on 4 vCPUs (AMD EPYC, Intel Xeon).", "r²SCAN relaxation of the glass in the DFT code, 6 runs (117 atoms): 78 to 272 s each on 16 vCPUs (AMD EPYC).", "levels of the glass in the DFT code, once with HSE06 and twice with dielectric-dependent PBE0, 6 runs (117 atoms): 164 to 583 s each on 16 vCPUs (AMD EPYC, Intel Xeon).", "melt and quench of the insulator on the channel with PET-MAD, 10 runs (297 atoms): 1,209 to 7,583 s each on 16 vCPUs (AMD EPYC).", "r²SCAN relaxation of the stack in the DFT code, 10 runs (393 atoms): 218 to 491 s each on 16 vCPUs (AMD EPYC, Intel Xeon)."]}